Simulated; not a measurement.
{"formula": "Rb4Sc3UTe8", "space_group": "R-3m", "property": "Bader charges", "method": {"name": "r²SCAN+rVV10, with Bader's analysis of the density", "program": "our DFT code", "known_error": "In our tests on over 100 crystals, our DFT code's and VASP's mean charges of an element differed by 0.01 e in the median, and by about 0.3 e at most, in perchlorates, where our DFT code's match a calculation with all the electrons."}, "notes": ["A Bader charge is not an oxidation state: in a salt it's usually smaller, and in an alloy it also counts how the atoms share the space.", "Our own script averages the atoms' charges, and gives any maximum of the density on a bond between two like atoms of a non-metal or metalloid to those atoms.", "The values leave out spin–orbit coupling.", "The remaining notes are on the crystal's structure and ground state.", "A partly filled 5f shell has several states in r²SCAN, and a calculation can end in one that is up to 0.1 eV per atom above the lowest, with another gap and another ranking of the magnetic orders.", "The ground state's moments on uranium are the spins alone, without the orbital moments that spin–orbit coupling brings. The real moments on uranium, and their order, may be quite different, or they may vanish.", "With spin–orbit coupling a gap in r²SCAN+rVV10 is usually too narrow, so it needn't be nearer the real one than the gap without.", "r²SCAN+rVV10 can choose the wrong magnetic order, or give one to a crystal that really has none."], "caution": "The crystal's structure or ground state is in some doubt; see the notes after the results.", "structure": {"cell": {"a": 8.769, "c": 25.236}, "sites": [["Rb", "3a", 0, 0, 0], ["Rb", "9e", 0.5, 0, 0], ["Sc", "9d", 0.5, 0, 0.5], ["U", "3b", 0, 0, 0.5], ["Te", "6c", 0, 0, 0.2299], ["Te", "18h", 0.1588, 0.8412, 0.101]], "relaxed_in": "r²SCAN+rVV10", "starting_structure": "a calculated one from the Alexandria database"}, "values": {"mean_charges_e": {"Rb": 0.77, "Sc": 1.72, "U": 1.71, "Te": -1.24}, "mean_basin_volumes_Å3": {"Rb": 29.5, "Sc": 12.3, "U": 23.8, "Te": 47.7}}, "ground_state": {"method": "r²SCAN+rVV10", "program": "our DFT code", "energy_above_hull_meV_per_atom": 13, "magnetic_order": "ferromagnetic", "kind_of_order_is_decided_in_this_method": false}, "notes_on_the_results": {"notes": ["The remaining notes are on the crystal's structure and ground state.", "The magnetic order is undecided, since the lowest states are too close to rank with confidence.", "In r²SCAN+rVV10, a gap as narrow as this crystal's is often half the real one, or less."]}, "run_times": {"this_property": ["Our DFT code, r²SCAN+rVV10 single point with Bader charges (16 atoms, 98 k-points, spin-polarised): 2.2 min on 16 vCPUs (Intel Xeon)."]}}